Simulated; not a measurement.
{"formula": "C10H4Cl2N4S4", "space_group": "P2_1/c", "property": "relaxed structure and formation energy", "method": {"name": "r²SCAN+rVV10", "program": "dft", "known_error": "On molecular and organic crystals with hydrogen in our tests, none with a Hubbard U, it put 14 formation energies 0.1 eV per atom below their measured enthalpies, and made volumes 5% too small, on average. Its competing phases and elements may have used any of our builds. Put on one zero, their energies agreed within 0.13 meV per atom in nine of ten, but about one magnetic run in fifty ended in another state."}, "notes": ["A learned potential took the relaxation's first steps, and DFT finished it. No distortion of lower symmetry was looked for, except any that an order of spins or orbitals brings, so the crystal may be unstable against one.", "The hull is built from a list of measured and predicted phases of these elements, in the same method. Most of those were relaxed by a learned potential and then loosely by DFT, which in a few left the potential's cell as it was.", "The cohesive energy is relative to free atoms, and not to free molecules.", "An organic compound can lie far above the hull and still keep, since its bonds change only over high barriers.", "The groups are judged by their atoms' distances, and leave out bonds to metals.", "A label such as C1 counts that element's sites, in the structure's order.", "The formation energy is relative to graphite, H₂ molecules, N₂ molecules, orthorhombic S₈ and Cl₂ molecules.", "Our list of phases has no other structure of this formula, so none was compared."], "caution": "Some of these results are doubtful; see the notes after them.", "structure": {"cell": {"a": 3.789, "b": 23.958, "c": 8.111, "beta": 116.87}, "sites": [["C", "4e", 0.0085, 0.038, 0.1342], ["C", "4e", 0.048, 0.6241, 0.2369], ["C", "4e", 0.0657, 0.6555, 0.0861], ["C", "4e", 0.2237, 0.5485, 0.5552], ["C", "4e", 0.2322, 0.5113, 0.687], ["H", "4e", 0.4183, 0.5191, 0.8328], ["H", "4e", 0.4149, 0.5848, 0.5994], ["N", "4e", 0.0104, 0.0715, 0.2729], ["N", "4e", 0.0879, 0.709, 0.0874], ["S", "4e", 0.1035, 0.7416, 0.2681], ["S", "4e", 0.0912, 0.6714, 0.4164], ["Cl", "4e", 0.0511, 0.6187, 0.9019]], "relaxed_in": "r²SCAN+rVV10", "before_relaxation": {"source": "a measured one from the Crystallography Open Database", "space_group": "P2_1/c", "cell": {"a": 3.948, "b": 23.79, "c": 8.318, "beta": 117.54}, "sites": [["C", "4e", 0.0087, 0.0367, 0.1336], ["C", "4e", 0.0206, 0.6229, 0.2321], ["C", "4e", 0.0283, 0.655, 0.0817], ["C", "4e", 0.2303, 0.5473, 0.5507], ["C", "4e", 0.2352, 0.5112, 0.6817], ["H", "4e", 0.4, 0.5187, 0.806], ["H", "4e", 0.4026, 0.5791, 0.5866], ["N", "4e", 0.0109, 0.0698, 0.274], ["N", "4e", 0.0298, 0.7084, 0.0779], ["S", "4e", 0.0331, 0.7414, 0.2542], ["S", "4e", 0.0428, 0.6706, 0.4025], ["Cl", "4e", 0.0324, 0.6176, 0.9062]]}}, "values": {"formation_energy_eV_per_atom": 0.122, "energy_above_hull_meV_per_atom": 327, "cohesive_energy_eV_per_atom": 4.9, "band_gap_eV": 1.42, "gap_is_direct": false, "least_direct_gap_eV": 1.5, "density_g_per_cm3": 1.92, "volume_Å3_per_atom": 13.69, "magnetic_order": "none", "covalent_groups_of_non_metals_per_formula_unit": {"C10H4Cl2N4S4": 1}, "dimensions_of_bonding": 0, "is_polar": false, "nearest_neighbours_Å": {"C–H": 1.08, "C–N": 1.28, "N–S": 1.64, "C–Cl": 1.71, "C–S": 1.79}, "neighbours": {"C1": "1 N at 1.38 Å and 2 C at 1.40 and 1.41 Å", "C2": "1 N at 1.28 Å, 1 C at 1.46 Å (N–C–C 122°) and 1 S at 1.79 Å", "C3": "1 N at 1.28 Å, 1 C at 1.46 Å (N–C–C 122°) and 1 Cl at 1.71 Å", "C4 and C5": "1 H at 1.08 Å and 2 C at 1.38 to 1.41 Å (C–C–C 120 to 121°)", "H1 and H2": "1 C at 1.08 Å", "N1": "2 C at 1.28 and 1.38 Å (126° apart)", "N2": "1 C at 1.28 Å and 1 S at 1.64 Å (C–N–S 117°)", "S1": "1 N at 1.64 Å and 1 S at 2.08 Å (N–S–S 98°)", "S2": "1 C at 1.79 Å and 1 S at 2.08 Å (C–S–S 93°)", "Cl": "1 C at 1.71 Å"}, "lowest_mixture_of_other_formulas": [{"formula": "C", "share_of_atoms": 0.417}, {"formula": "NH4Cl", "space_group": "P-43m", "share_of_atoms": 0.25, "formation_energy_eV_per_atom": -0.706, "structure_is_from": "the Materials Project"}, {"formula": "N2", "space_group": "P4_2/mnm", "share_of_atoms": 0.125, "formation_energy_eV_per_atom": -0.047, "structure_is_from": "the Materials Project"}, {"formula": "S", "share_of_atoms": 0.125}, {"formula": "S2Cl2", "space_group": "Fdd2", "share_of_atoms": 0.083, "formation_energy_eV_per_atom": -0.269, "structure_is_from": "the Materials Project"}], "energy_above_that_mixture_meV_per_atom": 327}, "measured": ["Measured at 293 K: a = 3.948 Å, b = 23.790 Å, c = 8.318 Å and β = 117.54° (Inorganic Chemistry, 2001; COD 4319731). The relaxed volume is 5.2% smaller. In the measured cell, the relaxed fractional coordinates put every atom within 0.25 Å of its measured place.", "Measured: volume 14.43 Å³/atom (293 K, diffraction)."], "notes_on_the_results": {"notes": ["Its volume ends 5% smaller than in the measured structure from which it began. The calculation leaves out thermal and zero-point expansion.", "The strongest bonds, judged by their lengths, form separate C₁₀H₄N₄S₄Cl₂ groups, and the shortest contact between those is H–H at 2.66 Å. Between atoms other than H it is N–S at 2.87 Å.", "No moments survive from a start with parallel spins.", "The band gap is indirect, from a point near k = (0.11, 0, 0.39) to the zone-boundary point k = (0.5, 0, 0). The least direct gap lies at the zone-boundary point k = (0.5, 0, 0). Here k is in the reciprocal axes of the conventional cell.", "In our tests on crystals of molecules, so narrow a gap in r²SCAN+rVV10 was typically 25 to 40% narrower than HSE06's, which may itself be too narrow."]}, "run_times": {"relaxation_and_ground_state": ["The learned potential PET-MAD, first guess at the structure, which DFT may not use (48 atoms): 21 s on 4 vCPUs (AMD EPYC).", "r²SCAN+rVV10 single point (48 atoms, 18 k-points, spin-polarised): 14 s on 16 vCPUs (AMD EPYC).", "r²SCAN+rVV10 relaxation, 2 runs (48 atoms): 28 s (60 k-points, 2 steps) and 34 s (18 k-points, 13 steps) on 16 vCPUs (AMD EPYC).", "r²SCAN+rVV10 single point with band energies, 4 runs (48 atoms, 18 k-points): from 8 s (bands at 10 k-points) to 16 s (bands at 46 k-points) on 16 vCPUs (AMD EPYC), summing to 48 s.", "Together these used 34 vCPU-minutes."]}}